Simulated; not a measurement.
{"formula": "C18H12O14Y2", "space_group": "P-1", "property": "band gap under pressure", "method": {"name": "r²SCAN+rVV10, from cells of slightly less and more volume with the shape and atoms relaxed, at 0 K", "program": "dft", "known_error": "In our tests of r²SCAN on nine mostly stiff crystals without moments, the gap's dE/d ln V was on average 1.0 eV from the measured one and its dE/dP 7 meV per GPa, though a soft crystal's error per GPa can be many times that."}, "notes": ["The remaining notes are on the crystal's structure and ground state.", "The gap in r²SCAN+rVV10 is typically 20 to 30% too narrow, by our tests."], "caution": "Some of these results are doubtful; see the notes after them.", "values": {"gap_slope_with_pressure_meV_per_GPa": null, "gap_slope_with_log_volume_eV": null, "least_direct_gap_slope_with_log_volume_eV": null, "hydrostatic_bulk_modulus_GPa": null}, "structure": {"cell": {"a": 7.03, "b": 7.503, "c": 10.121, "alpha": 75.05, "beta": 72, "gamma": 88.06}, "sites": [["Y", "2i", 0.1866, 0.2838, 0.4867], ["H", "2i", 0.2239, 0.4136, 0.1503], ["H", "2i", 0.1907, 0.8002, 0.0879], ["H", "2i", 0.337, 0.3908, 0.8992], ["H", "2i", 0.279, 0.6618, 0.3275], ["H", "2i", 0.439, 0.8048, 0.8514], ["H", "2i", 0.4937, 0.587, 0.3288], ["C", "2i", 0.0646, 0.4895, 0.8577], ["C", "2i", 0.1284, 0.4646, 0.7098], ["C", "2i", 0.1258, 0.4498, 0.0847], ["C", "2i", 0.1897, 0.4386, 0.9434], ["C", "2i", 0.2133, 0.9885, 0.2761], ["C", "2i", 0.327, 0.8864, 0.0491], ["C", "2i", 0.3607, 0.9969, 0.1323], ["C", "2i", 0.4186, 0.9287, 0.5568], ["C", "2i", 0.4656, 0.8888, 0.9171], ["O", "2i", 0.0343, 0.5334, 0.6213], ["O", "2i", 0.1152, 0.8358, 0.3443], ["O", "2i", 0.1974, 0.1278, 0.324], ["O", "2i", 0.2497, 0.9877, 0.6052], ["O", "2i", 0.2702, 0.3593, 0.6752], ["O", "2i", 0.3591, 0.5519, 0.3312], ["O", "2i", 0.4711, 0.7659, 0.5908]], "relaxed_in": "r²SCAN+rVV10", "starting_structure": "a measured one from the Crystallography Open Database"}, "ground_state": {"method": "r²SCAN+rVV10", "program": "dft", "energy_above_hull_meV_per_atom": 135, "band_gap_eV": 3.25, "magnetic_order": "none"}, "notes_on_the_results": {"notes": ["Under pressure the structure rearranges, with atoms moving by up to 0.17 Å, so the numbers that follow may be far off, and don't count as results. With 2% less and more volume (steps of 0.02 in ln V), and the shape and atoms relaxed, the pressure changes by +0.48 and −0.52 GPa, which is a bulk modulus of 24.9 GPa. Each 1% of volume changes a by 0.40%, b by 0.35% and c by 0.23%, and the angles too. The r²SCAN+rVV10 gap changes by +47 meV when squeezed and by −33 meV when stretched. Those make no single slope. The squeezed side alone gives a dE/d ln V of −2.34 eV and the stretched side −1.65, and neither counts as a result. The least direct gap changes by +50 meV when squeezed and by −36 meV when stretched. Those make no single slope. The squeezed side alone gives a dE/d ln V of −2.49 eV and the stretched side −1.78, and neither counts as a result."]}, "run_times": {"this_property": ["r²SCAN+rVV10 relaxation in a fixed cell, 11 runs (46 atoms, 84 k-points): from 47 s (3 steps) to 2.4 min (7 steps) on 16 vCPUs, summing to 16 min.", "r²SCAN+rVV10 single point with band energies, 3 runs (46 atoms, 24 k-points, bands at 54 k-points): 20 to 27 s each on 16 vCPUs (Intel Xeon), summing to 73 s.", "Together these used 4.5 vCPU-hours."]}}